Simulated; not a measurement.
{"material": "La₀.₅Bi₀.₅ScO₃/Ba₀.₅Sr₀.₅TiO₃ on Ba₀.₅Sr₀.₅TiO₃(001)", "family": "junctions of perovskite oxides", "design": {"substrate": "Ba0.5Sr0.5TiO3", "face": "001", "first": "La0.5Bi0.5ScO3", "second": "Ba0.5Sr0.5TiO3"}, "junction": "La₀.₅Bi₀.₅ScO₃/Ba₀.₅Sr₀.₅TiO₃ on Ba₀.₅Sr₀.₅TiO₃(001)", "structure": "perovskite", "substrate": "Ba₀.₅Sr₀.₅TiO₃", "face": "(001)", "method": {"program": "dft", "version": "0.2.0 for most permittivities and relaxations of superlattices", "settings": "PAW at 520 eV. Each layer is relaxed in r²SCAN as a strained bulk crystal. Its band edges are those of a dielectric-dependent hybrid, which is PBE0 with its share of exact exchange set once to the inverse of the layer's electronic permittivity in r²SCAN. r²SCAN adds the shifts from a finer k-mesh and from spin–orbit coupling. The potentials at the atoms of an r²SCAN superlattice line up the two layers, whose middles are held while the interfaces relax, and the barriers are the mean of its two interfaces'."}, "check_against_measurements": {"summary": "The barrier for holes was compared with five measured junctions (Schafranek et al., 2011; Treske et al., 2015; Baniecki et al., 2017; Kim et al., 2019; Hoffmann et al., 2026), which are too few for a verdict. Two of the five are photoemission values that their authors think 0.3 and 0.4 eV too small, and two more junctions were left out since laboratories disagree. Its mean error was 0.58 eV in a value, more than the measured values' mean size of 0.34 eV, and 0.43 eV in a change between two junctions, which beats predicting no change (0.73 eV) only through one of the five. Two barriers calculated as 1.1 eV were measured as 0.16 and 0.30 eV, and one calculated as −0.54 eV as 0.15 eV. HSE06, which hadn't been chosen beforehand, did better on the same five, with 0.37 eV in a value and 0.16 eV in a change. The barrier for electrons did worse than predicting no change, with a mean error of 1.2 eV on six junctions, whose values were derived from valence offsets and gaps, or from tunnelling fits that their authors call underestimates (Kim et al., 2017 and 2019; Cho et al., 2021). Alloys and the gaps are unchecked.", "properties": {"barrier for holes": {"bar": "missed, with too few cases, an error in a change of 0.43 eV, against a bar of 0.35 and 0.73 for predicting no change, and an error in a value of 0.58 eV, against a bar of 0.17", "least_change_taken_as_resolved": "0.75 eV"}}, "failed": {"barrier for electrons": "an error in a change of 0.83 eV, against a bar of 0.13 and 0.27 for predicting no change"}}, "warnings": "An alloy is one small ordered cell, the interfaces are undoped, and the atoms don't vibrate. Whether a layer could be grown, or would relax its strain, separate or take another structure, is untested. Each bulk layer keeps a centre of inversion, so a ferroelectric is calculated unpolarised. The superlattice's free planes can polarise. In five junctions with a titanate, barring their moves in the plane changed the r²SCAN line-up by up to 0.05 eV. Relaxed in the DFT code's r²SCAN, eleven alloys' lattice constants lay from 0.1% below to 0.8% above the interpolated ones, so an alloy's strains can be out by that much. Two B cations in equal amounts are in rock-salt order, whose gap may be far from a random alloy's. The layers share an AO plane at one interface and a BO₂ plane at the other, and the barriers are the mean of the two. Those planes leave no charge even where the cations' valences differ, so any electron gas is left out.", "definitions": "The barrier for electrons is the second layer's conduction edge less the first's, and that for holes is the first's valence edge less the second's. Of the four methods, the last is the result, and the only one that the check against measurements speaks of. The substrate only sets the lattice in the plane. Strain is positive under tension, against a lattice that in an alloy is interpolated linearly between calculated ones.", "barriers_from_the_first_layer_into_the_second_eV": {"r²SCAN": {"electrons": -1.878, "holes": 0.596}, "HSE06": {"electrons": -1.775, "holes": 0.842}, "dielectric-dependent hybrid": {"electrons": -1.842, "holes": 0.689}, "that hybrid with spin–orbit coupling": {"electrons": -1.18, "holes": 0.686}}, "calculated_alignment": "staggered (type II)", "layers": [{"material": "La₀.₅Bi₀.₅ScO₃", "is_an_ordered_model_of_an_alloy": true, "strains_along_the_cell_vectors_in_the_plane_percent": [-2.26, -2.26], "principal_strains_in_the_plane_percent": [-2.26, -2.26], "strain_along_the_growth_percent": 2.26, "mean_bonds_A": {"Sc–O": 2.095}, "mean_B_O_B_angles_degrees": {"in the plane": 145.1, "across the plane": 149.2}, "electronic_permittivity_r2scan": 5.34, "share_of_exact_exchange": 0.187, "orbitals_of_the_edges_r2scan": {"valence": {"O 2p": 0.786, "La 5d": 0.007, "La 4f": 0.011, "Bi 6s": 0.177, "Bi 6p": 0.014}, "conduction": {"O 2s": 0.062, "O 2p": 0.143, "Sc 3d": 0.2, "La 5d": 0.021, "La 4f": 0.027, "Bi 6p": 0.531}}, "gap_eV": {"r²SCAN": 3.495, "HSE06": 4.208, "dielectric-dependent hybrid": 4.455, "that hybrid with spin–orbit coupling": 3.78}, "structure_before_relaxing_A": {"symbols": ["O", "O", "O", "O", "O", "O", "O", "O", "O", "O", "O", "O", "Sc", "Sc", "Sc", "Sc", "La", "Bi", "La", "Bi"], "cell": [[5.586, 0.0, 0.0], [0.0, 5.586, 0.0], [0.0, 0.0, 8.193473]], "positions": [[1.25685, 1.53615, -0.204843], [4.04985, 1.25685, 0.204843], [1.53615, 4.32915, -0.204843], [4.32915, 4.04985, 0.204843], [0.279292, 0.0, 2.048368], [2.513708, 2.793, 2.048368], [1.25685, 1.53615, 4.301579], [4.04985, 1.25685, 3.891894], [1.53615, 4.32915, 4.301579], [4.32915, 4.04985, 3.891894], [-0.279292, 0.0, 6.145105], [3.072292, 2.793, 6.145105], [0.0, 0.0, 0.0], [2.793, 2.793, 0.0], [0.0, 0.0, 4.096737], [2.793, 2.793, 4.096737], [2.793, 0.0, 2.048368], [0.0, 2.793, 2.048368], [2.793, 0.0, 6.145105], [0.0, 2.793, 6.145105]]}, "structure_after_relaxing_A": {"symbols": ["O", "O", "O", "O", "O", "O", "O", "O", "O", "O", "O", "O", "Sc", "Sc", "Sc", "Sc", "La", "Bi", "La", "Bi"], "cell": [[5.586, 0.0, 0.0], [0.0, 5.586, 0.0], [0.0, 0.0, 8.264982]], "positions": [[1.099924, 1.695606, 7.751817], [3.850988, 1.070395, 0.339354], [1.735012, 4.515605, 7.925628], [4.486076, 3.890394, 0.513165], [0.501486, 0.171933, 2.066245], [2.194816, 2.903202, 2.066245], [1.099924, 1.695606, 4.645656], [3.850988, 1.070395, 3.793137], [1.735012, 4.515605, 4.471845], [4.486076, 3.890394, 3.619326], [5.084514, -0.171933, 6.198736], [3.391184, 2.682798, 6.198736], [0.0, 0.0, -0.0], [2.793, 2.793, -0.0], [0.0, 0.0, 4.132491], [2.793, 2.793, 4.132491], [2.845387, -0.212377, 2.066245], [-0.05657, 2.609495, 2.066245], [2.740613, 0.212377, 6.198736], [0.05657, 2.976505, 6.198736]]}}, {"material": "Ba₀.₅Sr₀.₅TiO₃", "is_an_ordered_model_of_an_alloy": true, "strains_along_the_cell_vectors_in_the_plane_percent": [0.0, 0.0], "principal_strains_in_the_plane_percent": [-0.0, -0.0], "strain_along_the_growth_percent": -0.02, "mean_bonds_A": {"Ti–O": 1.975}, "mean_B_O_B_angles_degrees": {"in the plane": 178.2, "across the plane": 180.0}, "electronic_permittivity_r2scan": 5.85, "share_of_exact_exchange": 0.171, "orbitals_of_the_edges_r2scan": {"valence": {"O 2p": 0.999}, "conduction": {"Ti 3d": 0.999}}, "gap_eV": {"r²SCAN": 2.213, "HSE06": 3.275, "dielectric-dependent hybrid": 3.302, "that hybrid with spin–orbit coupling": 3.286}, "structure_before_relaxing_A": {"symbols": ["O", "O", "O", "O", "O", "O", "O", "O", "O", "O", "O", "O", "Ti", "Ti", "Ti", "Ti", "Ba", "Sr", "Ba", "Sr"], "cell": [[5.586, 0.0, 0.0], [0.0, 5.586, 0.0], [0.0, 0.0, 7.9]], "positions": [[1.25685, 1.53615, -0.197495], [4.04985, 1.25685, 0.197495], [1.53615, 4.32915, -0.197495], [4.32915, 4.04985, 0.197495], [0.279307, 0.0, 1.975], [2.513693, 2.793, 1.975], [1.25685, 1.53615, 4.147495], [4.04985, 1.25685, 3.752505], [1.53615, 4.32915, 4.147495], [4.32915, 4.04985, 3.752505], [-0.279307, 0.0, 5.925], [3.072307, 2.793, 5.925], [0.0, 0.0, 0.0], [2.793, 2.793, 0.0], [0.0, 0.0, 3.95], [2.793, 2.793, 3.95], [2.793, 0.0, 1.975], [0.0, 2.793, 1.975], [2.793, 0.0, 5.925], [0.0, 2.793, 5.925]]}, "structure_after_relaxing_A": {"symbols": ["O", "O", "O", "O", "O", "O", "O", "O", "O", "O", "O", "O", "Ti", "Ti", "Ti", "Ti", "Ba", "Sr", "Ba", "Sr"], "cell": [[5.586, 0.0, 0.0], [0.0, 5.586, 0.0], [0.0, 0.0, 7.898296]], "positions": [[1.375028, 1.418006, 7.898141], [4.211375, 1.418339, 0.000289], [1.374625, 4.167661, 7.898007], [4.210972, 4.167994, 0.000155], [0.000126, -0.000227, 1.974574], [2.79262, 2.793185, 1.974574], [1.375028, 1.418006, 3.949303], [4.211375, 1.418339, 3.948859], [1.374625, 4.167661, 3.949437], [4.210972, 4.167994, 3.948993], [5.585874, 0.000227, 5.923722], [2.79338, 2.792815, 5.923722], [-0.0, -0.0, 0.0], [2.793, 2.793, 0.0], [-0.0, -0.0, 3.949148], [2.793, 2.793, 3.949148], [2.792958, -7.7e-05, 1.974574], [1.8e-05, 2.792976, 1.974574], [2.793042, 7.7e-05, 5.923722], [-1.8e-05, 2.793024, 5.923722]]}}], "superlattice": {"thicknesses_A": {"Ba₀.₅Sr₀.₅TiO₃": 21.7, "La₀.₅Bi₀.₅ScO₃": 26.9}, "atoms_held": [1, 3, 6, 8, 11, 14, 17, 20, 23, 26, 29, 31, 34, 36, 39, 42, 45, 48, 51, 53, 56, 59, 63, 66, 70, 73, 76, 79, 82, 85, 89, 92, 95, 98, 102, 105, 108, 111, 115, 118], "structure_before_relaxing_A": {"symbols": ["O", "O", "O", "O", "O", "O", "O", "O", "O", "O", "O", "O", "O", "O", "O", "O", "O", "O", "O", "O", "O", "O", "O", "O", "O", "O", "O", "O", "O", "O", "O", "O", "O", "Ti", "Ti", "Ti", "Ti", "Ti", "Ti", "Ti", "Ti", "Ti", "Ti", "Ti", "Ba", "Ba", "Ba", "Sr", "Sr", "Sr", "Ba", "Ba", "Sr", "Sr", "Sr", "O", "O", "O", "O", "O", "O", "O", "O", "O", "O", "O", "O", "O", "O", "O", "O", "O", "O", "O", "O", "O", "O", "O", "O", "O", "O", "O", "O", "O", "O", "O", "O", "O", "O", "O", "O", "O", "O", "O", "Sc", "Sc", "Sc", "Sc", "Sc", "Sc", "Sc", "Sc", "Sc", "Sc", "Sc", "Sc", "Sc", "La", "La", "La", "Bi", "Bi", "Bi", "La", "La", "La", "La", "Bi", "Bi", "Bi"], "cell": [[5.586, 0.0, 0.0], [0.0, 5.586, 0.0], [0.0, 0.0, 48.581506]], "positions": [[1.375028, 1.418006, 48.581351], [1.375028, 1.418006, 7.898141], [1.375028, 1.418006, 15.796437], [4.211375, 1.418339, 7.898585], [4.211375, 1.418339, 15.796881], [1.374625, 4.167661, 48.581217], [1.374625, 4.167661, 7.898007], [1.374625, 4.167661, 15.796303], [4.210972, 4.167994, 7.898451], [4.210972, 4.167994, 15.796747], [0.000126, 5.585773, 1.974574], [0.000126, 5.585773, 9.87287], [0.000126, 5.585773, 17.771166], [2.79262, 2.793185, 1.974574], [2.79262, 2.793185, 9.87287], [2.79262, 2.793185, 17.771166], [1.375028, 1.418006, 3.949303], [1.375028, 1.418006, 11.847599], [1.375028, 1.418006, 19.745895], [4.211375, 1.418339, 3.948859], [4.211375, 1.418339, 11.847155], [4.211375, 1.418339, 19.745451], [1.374625, 4.167661, 3.949437], [1.374625, 4.167661, 11.847733], [1.374625, 4.167661, 19.746029], [4.210972, 4.167994, 3.948993], [4.210972, 4.167994, 11.847289], [4.210972, 4.167994, 19.745585], [5.585874, 0.000227, 5.923722], [5.585874, 0.000227, 13.822018], [2.79338, 2.792815, 5.923722], [2.79338, 2.792815, 13.822018], [2.79338, 2.792815, 21.720314], [0.0, 0.0, -0.0], [0.0, 0.0, 7.898296], [0.0, 0.0, 15.796592], [2.793, 2.793, 7.898296], [2.793, 2.793, 15.796592], [0.0, 0.0, 3.949148], [0.0, 0.0, 11.847444], [0.0, 0.0, 19.74574], [2.793, 2.793, 3.949148], [2.793, 2.793, 11.847444], [2.793, 2.793, 19.74574], [2.792958, 5.585923, 1.974574], [2.792958, 5.585923, 9.87287], [2.792958, 5.585923, 17.771166], [1.8e-05, 2.792976, 1.974574], [1.8e-05, 2.792976, 9.87287], [1.8e-05, 2.792976, 17.771166], [2.793042, 7.7e-05, 5.923722], [2.793042, 7.7e-05, 13.822018], [5.585982, 2.793024, 5.923722], [5.585982, 2.793024, 13.822018], [5.585982, 2.793024, 21.720314], [1.099924, 1.695606, 23.273395], [1.099924, 1.695606, 31.538377], [1.099924, 1.695606, 39.803359], [3.850988, 1.070395, 24.125914], [3.850988, 1.070395, 32.390896], [3.850988, 1.070395, 40.655878], [3.850988, 1.070395, 0.339354], [1.735012, 4.515605, 23.447206], [1.735012, 4.515605, 31.712188], [1.735012, 4.515605, 39.97717], [4.486076, 3.890394, 24.299725], [4.486076, 3.890394, 32.564707], [4.486076, 3.890394, 40.829689], [4.486076, 3.890394, 0.513165], [0.501486, 0.171933, 25.852805], [0.501486, 0.171933, 34.117787], [0.501486, 0.171933, 42.382769], [2.194816, 2.903202, 25.852805], [2.194816, 2.903202, 34.117787], [2.194816, 2.903202, 42.382769], [1.099924, 1.695606, 28.432216], [1.099924, 1.695606, 36.697198], [1.099924, 1.695606, 44.96218], [3.850988, 1.070395, 27.579697], [3.850988, 1.070395, 35.844679], [3.850988, 1.070395, 44.109661], [1.735012, 4.515605, 28.258405], [1.735012, 4.515605, 36.523387], [1.735012, 4.515605, 44.788369], [4.486076, 3.890394, 27.405886], [4.486076, 3.890394, 35.670868], [4.486076, 3.890394, 43.93585], [5.084514, 5.414067, 21.720314], [5.084514, 5.414067, 29.985296], [5.084514, 5.414067, 38.250278], [5.084514, 5.414067, 46.51526], [3.391184, 2.682798, 29.985296], [3.391184, 2.682798, 38.250278], [3.391184, 2.682798, 46.51526], [0.0, 0.0, 23.78656], [0.0, 0.0, 32.051542], [0.0, 0.0, 40.316524], [2.793, 2.793, 23.78656], [2.793, 2.793, 32.051542], [2.793, 2.793, 40.316524], [2.793, 2.793, 0.0], [0.0, 0.0, 27.919051], [0.0, 0.0, 36.184033], [0.0, 0.0, 44.449015], [2.793, 2.793, 27.919051], [2.793, 2.793, 36.184033], [2.793, 2.793, 44.449015], [2.845387, 5.373623, 25.852805], [2.845387, 5.373623, 34.117787], [2.845387, 5.373623, 42.382769], [5.52943, 2.609495, 25.852805], [5.52943, 2.609495, 34.117787], [5.52943, 2.609495, 42.382769], [2.740613, 0.212377, 21.720314], [2.740613, 0.212377, 29.985296], [2.740613, 0.212377, 38.250278], [2.740613, 0.212377, 46.51526], [0.05657, 2.976505, 29.985296], [0.05657, 2.976505, 38.250278], [0.05657, 2.976505, 46.51526]]}, "structure_after_relaxing_A": {"symbols": ["O", "O", "O", "O", "O", "O", "O", "O", "O", "O", "O", "O", "O", "O", "O", "O", "O", "O", "O", "O", "O", "O", "O", "O", "O", "O", "O", "O", "O", "O", "O", "O", "O", "Ti", "Ti", "Ti", "Ti", "Ti", "Ti", "Ti", "Ti", "Ti", "Ti", "Ti", "Ba", "Ba", "Ba", "Sr", "Sr", "Sr", "Ba", "Ba", "Sr", "Sr", "Sr", "O", "O", "O", "O", "O", "O", "O", "O", "O", "O", "O", "O", "O", "O", "O", "O", "O", "O", "O", "O", "O", "O", "O", "O", "O", "O", "O", "O", "O", "O", "O", "O", "O", "O", "O", "O", "O", "O", "O", "Sc", "Sc", "Sc", "Sc", "Sc", "Sc", "Sc", "Sc", "Sc", "Sc", "Sc", "Sc", "Sc", "La", "La", "La", "Bi", "Bi", "Bi", "La", "La", "La", "La", "Bi", "Bi", "Bi"], "cell": [[5.586, 0.0, 0.0], [0.0, 5.586, 0.0], [0.0, 0.0, 48.581506]], "positions": [[1.188252, 1.522695, 48.252335], [1.375028, 1.418006, 7.898141], [1.330941, 1.413296, 15.768691], [4.211375, 1.418339, 7.898585], [4.17169, 1.428017, 15.833713], [1.601867, 4.448773, 48.230776], [1.374625, 4.167661, 7.898007], [1.331684, 4.172391, 15.77379], [4.210972, 4.167994, 7.898451], [4.167157, 4.161046, 15.838371], [0.08819, 5.63307, 1.928458], [0.000126, 5.585773, 9.87287], [0.072232, 5.584768, 17.782798], [2.652652, 2.77819, 2.025406], [2.79262, 2.793185, 9.87287], [2.659231, 2.78276, 17.779978], [1.347766, 1.385973, 4.002805], [1.375028, 1.418006, 11.847599], [1.385617, 1.384347, 19.955427], [4.18673, 1.425593, 3.921541], [4.211375, 1.418339, 11.847155], [4.203442, 1.366177, 19.660727], [1.315558, 4.162675, 3.983293], [1.374625, 4.167661, 11.847733], [1.482892, 4.222165, 19.937941], [4.16963, 4.169086, 3.904239], [4.210972, 4.167994, 11.847289], [4.254415, 4.117613, 19.609596], [5.558306, -0.006382, 5.923694], [5.585874, 0.000227, 13.822018], [2.793535, 2.795353, 5.933928], [2.79338, 2.792815, 13.822018], [3.09359, 2.742158, 21.672906], [-0.033674, 0.037293, -0.036394], [0.0, 0.0, 7.898296], [0.069333, 0.013242, 15.809234], [2.793, 2.793, 7.898296], [2.846861, 2.804594, 15.813048], [0.075459, -0.008392, 3.96363], [0.0, 0.0, 11.847444], [-0.025788, 0.092287, 19.790532], [2.859436, 2.781189, 3.934549], [2.793, 2.793, 11.847444], [2.847733, 2.903256, 19.787904], [2.810144, 5.563022, 1.970729], [2.792958, 5.585923, 9.87287], [2.800665, 5.608963, 17.77664], [0.036811, 2.76248, 2.063028], [1.8e-05, 2.792976, 9.87287], [0.025192, 2.821418, 17.736478], [2.806818, -0.004678, 5.931085], [2.793042, 7.7e-05, 13.822018], [5.608183, 2.789197, 5.951127], [5.585982, 2.793024, 13.822018], [5.620053, 2.913623, 21.696717], [1.160915, 1.623751, 23.398015], [1.099924, 1.695606, 31.538377], [1.104563, 1.694031, 39.789015], [3.860717, 1.027062, 23.992233], [3.850988, 1.070395, 32.390896], [3.849203, 1.074983, 40.652995], [4.044596, 1.113398, -0.033082], [1.75834, 4.503769, 23.444776], [1.735012, 4.515605, 31.712188], [1.731066, 4.515565, 39.969973], [4.511776, 3.854284, 24.234836], [4.486076, 3.890394, 32.564707], [4.482673, 3.89789, 40.835634], [4.570325, 3.92048, 0.108476], [0.499721, 0.126621, 25.857286], [0.501486, 0.171933, 34.117787], [0.499572, 0.164944, 42.367861], [2.210788, 2.913316, 25.850475], [2.194816, 2.903202, 34.117787], [2.191714, 2.907125, 42.367139], [1.108516, 1.688355, 28.43093], [1.099924, 1.695606, 36.697198], [1.131884, 1.670351, 44.967133], [3.847239, 1.060435, 27.55941], [3.850988, 1.070395, 35.844679], [3.850635, 1.06231, 44.156332], [1.738158, 4.508345, 28.25707], [1.735012, 4.515605, 36.523387], [1.757894, 4.543724, 44.727443], [4.488498, 3.887638, 27.372754], [4.486076, 3.890394, 35.670868], [4.493078, 3.895854, 43.945269], [5.248995, 5.487265, 21.675018], [5.083854, 5.412497, 29.98009], [5.084514, 5.414067, 38.250278], [5.193945, 5.343192, 46.516143], [3.398316, 2.680026, 29.979536], [3.391184, 2.682798, 38.250278], [3.308313, 2.782176, 46.466994], [0.054079, -0.007378, 23.812739], [0.0, 0.0, 32.051542], [0.00083, 0.009947, 40.311804], [2.759423, 2.764916, 23.790002], [2.793, 2.793, 32.051542], [2.78954, 2.795612, 40.311219], [2.823825, 2.832108, -0.063011], [0.002662, -0.003179, 27.916101], [0.0, 0.0, 36.184033], [0.031829, 0.027709, 44.409323], [2.8053, 2.792081, 27.916757], [2.793, 2.793, 36.184033], [2.748829, 2.790614, 44.426909], [2.86325, 5.376479, 25.824278], [2.845387, 5.373623, 34.117787], [2.852282, 5.381643, 42.387793], [5.551414, 2.627026, 25.812855], [5.52943, 2.609495, 34.117787], [5.517817, 2.644492, 42.394071], [2.773584, 0.169641, 21.778613], [2.740569, 0.209557, 29.981634], [2.740613, 0.212377, 38.250278], [2.721654, 0.210973, 46.450399], [0.066954, 2.971149, 29.982765], [0.05657, 2.976505, 38.250278], [-0.068165, 3.077391, 46.646797]]}}, "run_times": ["r²SCAN relaxation of a strained layer in the DFT code, 4 runs (20 atoms): 30 to 59 s each on 16 vCPUs (AMD EPYC, Intel Xeon).", "r²SCAN bands and permittivity of a strained layer in the DFT code, 2 runs (20 atoms): 57 to 158 s each on 16 vCPUs (AMD EPYC, Intel Xeon).", "r²SCAN, HSE06, dielectric-dependent hybrid and spin–orbit levels of a strained layer in the DFT code, 2 runs (20 atoms): 147 to 173 s each on 16 vCPUs (AMD EPYC).", "r²SCAN relaxation of the superlattice (120 atoms): 353 s on 16 vCPUs (AMD EPYC)."]}